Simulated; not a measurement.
{"formula": "BaCa2La", "space_group": "R3m", "property": "magnetic ground state among collinear orders", "method": {"name": "r²SCAN", "program": "dft", "known_error": "On metals with no moment on V to Ni or in an f shell in our tests, it told rightly whether a magnet has a net moment or is an antiferromagnet in 4 of 7, gave moments to 7 of 18 that have no magnetic order, and made weak magnets' moments several times too large. Its competing phases and elements may have used any of our builds. Put on one zero, their energies agreed within 0.13 meV per atom in nine of ten, but about one magnetic run in fifty ended in another state."}, "notes": ["The moments are spins alone, and a site's is that within a sphere whose radius is about 0.4 of its atom's shortest bond.", "A label such as Ca1 counts that element's sites, in the structure's order.", "The polarisation is averaged over about 0.1 eV.", "r²SCAN can give a metal moments that are too large, or that the real one lacks, and can choose the wrong order."], "caution": "Some of these results are doubtful; see the notes after them.", "structure": {"cell": {"a": 4.013, "c": 39.864}, "sites": [["Ba", "3a", 0, 0, 0], ["Ca", "3a", 0, 0, 0.246], ["Ca", "3a", 0, 0, 0.4222], ["La", "3a", 0, 0, 0.8334]], "relaxed_in": "r²SCAN", "starting_structure": "a calculated one from the Alexandria database"}, "values": {"magnetic_order": "ferromagnetic", "kind_of_order_is_decided_in_this_method": true, "net_moment_μB_per_formula_unit": 0.67, "magnetisation_T": 0.042, "site_moments_μB": {"Ba": 0.26, "Ca1": -0.05, "Ca2": 0.06, "La": 0.13}, "spin_polarisation_at_fermi_level_percent": 2, "list_of_orders": [{"order": "parallel spins", "energy_meV_per_magnetic_atom": 0}, {"order": "spins opposed in none of the La–La pairs at 4.00 Å, none of the Ba–La pairs at 6.69 Å and all at 7.04 Å (0.3 μB on La)", "energy_meV_per_magnetic_atom": 7.9}, {"order": "spins opposed in 2/3 of the La–La pairs at 4.00 Å (no moment on Ba)", "energy_meV_per_magnetic_atom": 51}]}, "ground_state": {"method": "r²SCAN", "program": "dft", "energy_above_hull_meV_per_atom": 58}, "notes_on_the_results": {"notes": ["By their coarse meshes of k-points, the list's energies can be several meV off.", "This is the lowest state found from six collinear starts. The list's distances and energies, per La, are from rougher runs with fewer k-points, on the structure relaxed from parallel spins. With the two compared states relaxed and with the full k-points, the best other state (spins opposed in none of the La–La pairs at 4.00 Å, all of Ba–La at 6.69 Å and none at 7.04 Å) lies 7.7 meV per La higher. Most of the moment lies outside the spheres of the atoms that count as magnetic, so these energies aren't couplings between those atoms' spins. The list leaves out further states, from +94 up."]}}